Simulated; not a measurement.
{"material": "Ti(0001) on LiYF₄(101) (scheelite structure)", "family": "metal films on oxides and halides", "design": {"metal": "Ti(0001)", "substrate": "LiYF4(101)"}, "interface": "Ti(0001) on LiYF₄(101) (scheelite structure)", "metal_structure": "hcp", "model": "A clean film on a clean face, at 0 K. It is strained to a common cell with at least six of its atoms to a layer, and never to a smaller one or a multiple of that, even where the two lattices match, so it usually meets the face at many different sites. The work of adhesion is the work to part them, or twice the metal's surface energy if that is less. The contact angle follows from it by the Young–Dupré equation.", "method": "r²SCAN+rVV10 with PAW at 450 eV, in the DFT code. The learned potential PET-MAD searched for the face's reconstruction and the film's placing, and DFT relaxed the lowest that it found, with the ceramic's lower half held and the film's outer layers rigid. There is no dipole correction. Each material's crystal and surface energy, and an insulator's band edges, were calculated once beforehand, and aren't among this design's timed runs.", "check_against_measurements": {"summary": "The work of adhesion was compared with published wetting, mostly read at second hand (Harding 1970, Ogino 1973, Li 1992, Gladkikh 2015, and others). Nearly all is of liquid drops, whose works were divided by 0.78, the median ratio of the liquids' measured tensions to the calculated surface energies. On 46 pairs, changes were 0.73 J/m² off, against 0.84 for predicting none, but changes of substrate alone were no better than predicting none, and Fe, Co and Ni on silica came out about 1 J/m² too low. So the least change is supported only for a change of metal. A single contact angle, fitted to all pairs, does better, at 0.60. Pairs that reacted in the laboratory were left out, though some are allowed here, such as Ti on MgO. The angle was not scored, and the height and the barrier are unchecked. Three pairs that were found later, on Y₂O₃ and BaTiO₃, were missed by 0.4 to 0.6 J/m², and leave those figures nearly as they are. Only 16 of the listed crystals were compared, so the rest are unchecked, as are films of Sb, Bi and compounds.", "properties": {"work of adhesion": {"bar": "missed, with an error in a change of 0.73 J/m² where at most 0.45 was allowed, and 73% of signs right where 80% were needed", "least_change_taken_as_resolved": "0.8 J/m²"}}, "failed": {"a work of adhesion's change between two substrates": "an error in a change of 0.68 J/m², against a bar of 0.45 and 0.60 for predicting no change"}}, "caution": "Some of these results are doubtful; see the notes after them.", "work_of_adhesion_J_per_m2": 1.09, "work_to_part_J_per_m2": 1.09, "work_to_part_before_sides_relax_J_per_m2": 1.85, "work_to_part_by_PET_MAD_J_per_m2": 1.02, "given_back_as_sides_relax_J_per_m2": {"film": 0.17, "ceramic": 0.59}, "contact_angle_degrees": 123, "metal_surface_energy_J_per_m2": 2.4, "ceramic_surface_energy_mean_of_both_faces_J_per_m2": 0.81, "first_layer_above_highest_ceramic_atom_angstrom": 1.47, "first_layer_to_nearest_ceramic_atom": {"Ti–F": {"least_angstrom": 2.0, "mean_angstrom": 2.62, "film_atoms": 8, "film_atoms_near_the_least": 5, "near_means_within_angstrom": 0.35}, "Ti–Li": {"least_angstrom": 2.78, "mean_angstrom": 3.34, "film_atoms": 8, "film_atoms_near_the_least": 4, "near_means_within_angstrom": 0.35}, "Ti–Y": {"least_angstrom": 3.4, "mean_angstrom": 3.77, "film_atoms": 8, "film_atoms_near_the_least": 5, "near_means_within_angstrom": 0.35}}, "in_the_top_angstrom_of_a_cell_of_the_bare_face": "2 F and 1 Li", "area_angstrom2": 60.9, "film_principal_strains": [0.0127, 0.0124], "angle_as_laid_between_film_shortest_in_plane_bond_and_face_shortest_repeat_degrees": 30.0, "k_mesh": [5, 2, 1], "electron_barrier_with_HSE06_edges_eV": 3.12, "ceramic_HSE06_gap_on_its_mesh_eV": 10.41, "barrier_range_over_the_middle_atoms_eV": 0.78, "barrier_definition": "The bulk's HSE06 conduction edge, lined up on the electrostatic potential at the slab's middle atoms, less the slab's r²SCAN+rVV10 Fermi level. The range is the span of those atoms' line-ups. That span is between single sites of a thin, relaxed slab, and isn't the mean's error. In 173 test designs the innermost atoms alone moved the mean by at most about 0.25 eV.", "bulk_HSE06_and_r2SCAN_edges_seconds_on_16_CPUs": 134, "crystals": ["LiYF₄ is indexed in I41/a, with a = 5.135 Å, c = 10.692 Å, as DFT relaxed it. It started from the Crystallography Open Database's entry 2001129, which PET-MAD relaxed first."], "structure_relaxed_by_PET_MAD": {"cell_angstrom": [[2.04, 4.712, 0.0], [-10.885, 4.712, 0.0], [0.0, 0.0, 28.464]], "elements": ["F", "F", "Li", "Li", "F", "F", "F", "F", "F", "F", "Y", "Y", "Y", "Y", "F", "F", "F", "F", "F", "F", "Li", "Li", "F", "F", "F", "F", "Li", "Li", "F", "F", "F", "F", "F", "F", "Y", "Y", "Y", "Y", "F", "F", "F", "F", "F", "F", "Li", "Li", "F", "F", "Ti", "Ti", "Ti", "Ti", "Ti", "Ti", "Ti", "Ti", "Ti", "Ti", "Ti", "Ti", "Ti", "Ti", "Ti", "Ti", "Ti", "Ti", "Ti", "Ti", "Ti", "Ti", "Ti", "Ti", "Ti", "Ti", "Ti", "Ti", "Ti", "Ti", "Ti", "Ti"], "positions_angstrom": [[1.098, 3.417, 5.5], [-5.364, 3.417, 5.5], [-3.86, 4.173, 6.134], [-8.283, 8.885, 6.134], [-0.86, 5.033, 6.428], [-7.322, 5.033, 6.428], [-2.581, 2.977, 6.702], [-7.004, 7.689, 6.702], [-3.488, 5.803, 6.956], [-9.95, 5.803, 6.956], [-0.335, 3.004, 7.017], [-6.797, 3.004, 7.017], [-1.54, 6.232, 8.127], [-8.002, 6.232, 8.127], [-4.878, 3.411, 8.118], [-9.301, 8.123, 8.118], [-1.309, 1.492, 8.408], [-5.731, 6.204, 8.408], [-1.004, 4.167, 8.845], [-7.466, 4.167, 8.845], [-0.343, 0.148, 9.305], [-4.766, 4.86, 9.305], [-3.144, 5.722, 9.685], [-9.607, 5.722, 9.685], [-3.172, 2.586, 10.087], [-7.595, 7.394, 10.118], [-1.532, 3.422, 10.454], [-7.967, 3.47, 10.469], [1.191, 4.184, 11.089], [-5.209, 4.162, 11.094], [-0.554, 2.108, 11.349], [-5.038, 6.912, 11.57], [-1.386, 4.856, 11.836], [-7.721, 5.034, 11.513], [-4.769, 2.057, 11.6], [-9.191, 6.782, 11.555], [0.58, 5.482, 12.899], [-5.954, 5.334, 12.933], [-2.807, 2.52, 12.639], [-7.548, 7.002, 13.087], [-3.677, 5.334, 13.015], [-10.117, 5.265, 12.92], [0.548, 3.306, 13.53], [-5.14, 3.2, 13.622], [-2.37, 4.099, 13.367], [-9.322, 3.93, 13.766], [-1.219, 5.388, 14.496], [-7.556, 4.09, 13.877], [-10.531, 7.916, 15.629], [-8.387, 9.876, 16.225], [-13.261, 9.319, 16.128], [-10.931, 11.161, 16.098], [-15.99, 10.565, 16.33], [-13.667, 12.54, 15.663], [-18.697, 11.647, 16.122], [-16.288, 13.418, 15.864], [-11.547, 9.484, 18.195], [-9.29, 11.388, 18.283], [-14.202, 10.776, 18.27], [-12.047, 12.527, 18.249], [-17.143, 11.99, 18.344], [-14.731, 13.568, 18.265], [-8.992, 8.286, 18.262], [-17.341, 14.823, 18.262], [-10.608, 8.182, 20.651], [-8.227, 9.948, 20.651], [-13.329, 9.36, 20.651], [-10.948, 11.126, 20.651], [-16.05, 10.538, 20.651], [-13.67, 12.304, 20.651], [-18.771, 11.716, 20.651], [-16.391, 13.482, 20.651], [-11.628, 9.556, 22.964], [-9.248, 11.323, 22.964], [-14.349, 10.734, 22.964], [-11.969, 12.501, 22.964], [-17.071, 11.912, 22.964], [-14.69, 13.679, 22.964], [-8.907, 8.378, 22.964], [-17.411, 14.857, 22.964]]}, "structure_relaxed_by_DFT": {"cell_angstrom": [[2.04, 4.712, 0.0], [-10.885, 4.712, 0.0], [0.0, 0.0, 28.464]], "elements": ["F", "F", "Li", "Li", "F", "F", "F", "F", "F", "F", "Y", "Y", "Y", "Y", "F", "F", "F", "F", "F", "F", "Li", "Li", "F", "F", "F", "F", "Li", "Li", "F", "F", "F", "F", "F", "F", "Y", "Y", "Y", "Y", "F", "F", "F", "F", "F", "F", "Li", "Li", "F", "F", "Ti", "Ti", "Ti", "Ti", "Ti", "Ti", "Ti", "Ti", "Ti", "Ti", "Ti", "Ti", "Ti", "Ti", "Ti", "Ti", "Ti", "Ti", "Ti", "Ti", "Ti", "Ti", "Ti", "Ti", "Ti", "Ti", "Ti", "Ti", "Ti", "Ti", "Ti", "Ti"], "positions_angstrom": [[1.098, 3.417, 5.5], [-5.364, 3.417, 5.5], [-3.86, 4.173, 6.134], [-8.283, 8.885, 6.134], [-0.86, 5.033, 6.428], [-7.322, 5.033, 6.428], [-2.581, 2.977, 6.702], [-7.004, 7.689, 6.702], [-3.488, 5.803, 6.956], [-9.95, 5.803, 6.956], [-0.335, 3.004, 7.017], [-6.797, 3.004, 7.017], [-1.54, 6.232, 8.127], [-8.002, 6.232, 8.127], [-4.878, 3.411, 8.118], [-9.301, 8.123, 8.118], [-1.309, 1.492, 8.408], [-5.731, 6.204, 8.408], [-1.004, 4.167, 8.845], [-7.466, 4.167, 8.845], [-0.343, 0.148, 9.305], [-4.766, 4.86, 9.305], [-3.144, 5.722, 9.685], [-9.607, 5.722, 9.685], [-3.178, 2.604, 10.033], [-7.612, 7.415, 10.048], [-1.551, 3.462, 10.504], [-7.996, 3.51, 10.504], [1.152, 4.192, 11.021], [-5.23, 4.18, 11.039], [-0.561, 2.128, 11.313], [-5.027, 6.941, 11.503], [-1.386, 4.89, 11.83], [-7.721, 5.08, 11.462], [-4.771, 2.105, 11.598], [-9.196, 6.816, 11.552], [0.578, 5.515, 12.877], [-5.959, 5.387, 12.91], [-2.788, 2.571, 12.554], [-7.476, 7.108, 12.896], [-3.693, 5.341, 12.911], [-10.126, 5.243, 12.802], [0.586, 3.326, 13.478], [-5.123, 3.213, 13.577], [-2.396, 4.139, 13.342], [-9.347, 3.955, 13.754], [-1.276, 5.477, 14.514], [-7.561, 4.155, 13.836], [-10.454, 7.869, 15.575], [-8.317, 9.856, 16.228], [-13.217, 9.235, 16.092], [-10.894, 11.129, 16.102], [-15.995, 10.53, 16.264], [-13.628, 12.515, 15.621], [-18.72, 11.687, 16.176], [-16.244, 13.432, 15.819], [-11.501, 9.429, 18.166], [-9.2, 11.38, 18.242], [-14.171, 10.762, 18.194], [-12.048, 12.493, 18.223], [-17.076, 11.973, 18.302], [-14.686, 13.54, 18.234], [-8.967, 8.282, 18.276], [-17.276, 14.742, 18.238], [-10.583, 8.15, 20.591], [-8.202, 9.917, 20.591], [-13.304, 9.328, 20.591], [-10.924, 11.095, 20.591], [-16.025, 10.506, 20.591], [-13.645, 12.273, 20.591], [-18.746, 11.684, 20.591], [-16.366, 13.451, 20.591], [-11.603, 9.524, 22.904], [-9.223, 11.292, 22.904], [-14.325, 10.702, 22.904], [-11.944, 12.47, 22.904], [-17.046, 11.88, 22.904], [-14.665, 13.648, 22.904], [-8.882, 8.347, 22.904], [-17.386, 14.826, 22.904]]}, "notes_on_the_results": {"warnings": ["The ceramic's top, from which the height is taken, is at its highest F, and 0.25 Å above the bare face's. Of the atoms in its outer 1 Å, 3 of 4 F have risen by 0.13 to 0.25 Å, 1 of 2 Li has risen by 0.12 Å, 1 of 4 F has sunk by 0.43 Å and 1 of 2 Li has sunk by 0.29 Å."]}, "run_times": ["search of a film's placings with PET-MAD (80 atoms): 66 s on 16 vCPUs (AMD EPYC).", "r²SCAN+rVV10 relaxation of a slab, 5 runs (32 to 80 atoms): 45 to 667 s each on 16 vCPUs (AMD EPYC, Intel Xeon).", "r²SCAN+rVV10 levels of a slab (80 atoms): 38 s on 16 vCPUs (AMD EPYC)."]}